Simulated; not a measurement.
{"formula": "AgAlSe2", "space_group": "I-42d", "property": "point defect", "of": {"defect": "Se vacancy"}, "method": {"name": "HSE06 supercell at one k-point, with the atoms held where r²SCAN left them after a search in PBEsol, and corrected for its size", "program": "VASP 6.6.1, with our DFT code for the band gap and the permittivities, and pydefect 0.10.1 for the correction", "known_error": "Seven anion vacancies' levels were 0.5 eV from measured ones on average."}, "notes": ["Charges from +2 to −4 were calculated, in a supercell of 48 atoms whose images lie 11.0 Å apart. There, at one k-point, VASP relaxed 21 defect structures with PBEsol, and then, with r²SCAN, the best at each charge that the defect held. A relaxation stops, often at its first step in the second functional, once it is predicted to gain under 4 meV more in the first or 8 meV in the second, and that gain is counted. One that runs out of steps may have up to 50 meV left. The size correction (after Kumagai and Oba) uses a static permittivity of 8.2 to 8.6 by axis.", "Only the nearest neighbours are listed, so longer bonds may be left out.", "The remaining notes are on the crystal's structure and ground state.", "r²SCAN puts Cu's and Ag's filled d levels too high, so such a compound's gap is typically 0.6 to 1.1 eV too narrow, and can close."], "structure": {"cell": {"a": 6.001, "c": 10.935}, "sites": [["Ag", "4a", 0, 0, 0], ["Al", "4b", 0, 0, 0.5], ["Se", "8d", 0.2875, 0.25, 0.125]], "relaxed_in": "r²SCAN", "starting_structure": "a measured one from the Crystallography Open Database"}, "values": {"host_band_gap_eV": 2.31, "stable_charges": [2, 0, -1], "transition_levels": [{"charges": "+2/0", "above_valence_band_eV": 0.94, "below_conduction_band_eV": 1.37}, {"charges": "0/-1", "above_valence_band_eV": 1.98, "below_conduction_band_eV": 0.32}]}, "ground_state": {"method": "r²SCAN", "program": "our DFT code", "energy_above_hull_meV_per_atom": 0, "magnetic_order": "none"}, "notes_on_the_results": {"notes": ["VASP then ran HSE06 on five of the defect's structures and on the perfect cell, with the atoms held. Those are the states that were stable in r²SCAN or might become so, and the hybrid hasn't tested any other charge. The valence-band top is the perfect cell's highest level, moved by r²SCAN's step from its k-point to the true top, and the gap of 2.3 eV is HSE06's by our DFT code.", "As the Fermi level rises through the gap, the defect's charge goes from +2 to 0, then −1. (+2/0) lies 0.94 eV above the valence-band top and 1.37 eV below the conduction-band bottom. It takes more than one electron at once (negative U), and there the charge +1 lies 0.88 eV higher. (0/−1) lies 1.98 eV above the valence-band top and 0.32 eV below the conduction-band bottom.", "Counting from the valence-band top, the study from r²SCAN's energies, in the same gap, has (+2/0) at 0.77 eV; (0/−1) at 1.92 eV.", "At a charge of +2, one Al atom nearby moves 1.0 Å away from the site, and then has 3 Se at 2.33 Å, while one other Al atom moves 1.0 Å away from the site. At a charge of 0, one Ag atom nearby moves 1.5 Å towards the site, and then has 1 Ag at 2.68 Å, 1 Se at 2.76 Å and 2 Al at 2.79 to 2.84 Å, while one other Ag atom moves 1.4 Å towards the site. At a charge of −1, with one unpaired electron and 72% of the atoms' spin on two Al, two Ag and two Se, one Ag atom nearby moves 1.7 Å towards the site, and then has 2 Al at 2.63 to 2.81 Å, 2 Ag at 2.69 to 3.21 Å and 1 Se at 2.82 Å, while one other Ag atom moves 1.6 Å towards the site."]}, "run_times": {"this_property": ["Our DFT code, r²SCAN single point (8 atoms, 75 k-points): 19 s on 4 vCPUs (Intel Xeon).", "Our DFT code, HSE06 single point with band energies (8 atoms, 75 k-points, bands at 2 k-points): 33 s on 16 vCPUs (Intel Xeon).", "Our DFT code, r²SCAN single point with band energies (8 atoms, 5×5×5 k-mesh, bands at 4 k-points): 10 s on 4 vCPUs (Intel Xeon).", "Our DFT code, r²SCAN DFPT Γ-point phonons, permittivity and Born charges with their ground state (8 atoms, 75 k-points, 672-point k-mesh for the field's response in a reduced basis): 12 min on 16 vCPUs (Intel Xeon).", "pydefect, finite-size charge corrections, 31 runs: 2 to 4 s each on 4 vCPUs (AMD EPYC), summing to 94 s.", "Its runs, timed or not, include those on the perfect crystal, and the semilocal search for the defect's structures."]}}